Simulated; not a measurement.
{"formula": "NdTbCu2O2Se2", "space_group": "P4mm", "property": "relaxed structure and formation energy", "method": {"name": "r²SCAN", "program": "our DFT code", "known_error": "On compounds of trivalent lanthanides with 4f in the core in our tests, it missed measured volumes by 1.5% and five formation enthalpies by 0.1 eV per atom on average. Its competing phases and elements may have used any of our builds. Put on one zero, their energies agreed within 0.13 meV per atom in nine of ten, but about one magnetic run in fifty ended in another state."}, "notes": ["A learned potential took the relaxation's first steps, and DFT finished it. No distortion of lower symmetry was looked for, except any that an order of spins or orbitals brings, so the crystal may be unstable against one.", "The hull is built from a list of measured and predicted phases of these elements, in the same method. Most of those were relaxed by a learned potential and then loosely by DFT, which in a few left the potential's cell as it was.", "A label such as Se1 counts that element's sites, in the structure's order.", "Our list of phases has no other structure of this formula, so none was compared.", "Nd and Tb are calculated as trivalent, with their 4f electrons held in the core, so those moments and levels are left out. Their PAW files are pslibrary's, regenerated with an added f projector that was set by agreement with VASP.", "r²SCAN puts Cu's and Ag's filled d levels too high, so such a compound's gap is typically 0.6 to 1.1 eV too narrow, and can close."], "structure": {"cell": {"a": 3.939, "c": 8.757}, "sites": [["Nd", "1a", 0, 0, 0], ["Tb", "1b", 0.5, 0.5, 0.2669], ["Cu", "2c", 0.5, 0, 0.6331], ["O", "2c", 0.5, 0, 0.1427], ["Se", "1a", 0, 0, 0.4589], ["Se", "1b", 0.5, 0.5, 0.8115]], "relaxed_in": "r²SCAN", "before_relaxation": {"source": "a calculated one from the Open Quantum Materials Database", "space_group": "P4mm", "cell": {"a": 3.941, "c": 8.752}, "sites": [["Nd", "1a", 0, 0, 0], ["Tb", "1b", 0.5, 0.5, 0.2681], ["Cu", "2c", 0.5, 0, 0.6353], ["O", "2c", 0.5, 0, 0.1427], ["Se", "1a", 0, 0, 0.4587], ["Se", "1b", 0.5, 0.5, 0.8139]]}}, "values": {"formation_energy_eV_per_atom": -2.168, "energy_above_hull_meV_per_atom": 7, "band_gap_eV": 1.75, "gap_is_direct": true, "least_direct_gap_eV": 1.75, "density_g_per_cm3": 7.58, "volume_Å3_per_atom": 16.98, "magnetic_order_without_4f_moments": "none", "dimensions_of_bonding": 3, "is_polar": true, "nearest_neighbours_Å": {"Tb–O": 2.25, "Nd–O": 2.33, "Cu–Se": 2.49}, "neighbours": {"Nd": "4 O at 2.33 Å and 4 Se at 3.24 Å [NdO₄Se₄ square antiprism; 1 more Se at 4.02 Å]", "Tb": "4 O at 2.25 Å and 4 Se at 3.25 Å [1 more Se at 3.99 Å]", "Cu": "4 Se (2 at 2.49 and 2 at 2.51 Å) and 4 Cu at 2.79 Å [CuSe₄ tetrahedron, angles 103 to 112°]", "O": "2 Tb at 2.25 Å and 2 Nd at 2.33 Å", "Se1": "4 Cu at 2.49 Å and 4 Tb at 3.25 Å", "Se2": "4 Cu at 2.51 Å and 4 Nd at 3.24 Å"}, "shortest_distances_of_other_pairs_Å": {"Nd–Tb": 3.64, "Tb–Cu": 3.76, "Nd–Cu": 3.77, "Nd–Nd": 3.94, "Tb–Tb": 3.94}, "lowest_mixture_of_other_formulas": [{"formula": "NdCuOSe", "space_group": "P4/nmm", "share_of_atoms": 0.5, "formation_energy_eV_per_atom": -2.136, "structure_is_by_analogy": true}, {"formula": "Tb2O2Se", "space_group": "P-3m1", "share_of_atoms": 0.312, "formation_energy_eV_per_atom": -3.445, "structure_is_from": "the Materials Project"}, {"formula": "Cu3Se2", "space_group": "P-42_1m", "share_of_atoms": 0.156, "formation_energy_eV_per_atom": -0.191, "structure_is_from": "the Materials Project"}, {"formula": "Cu", "share_of_atoms": 0.031}], "energy_above_that_mixture_meV_per_atom": 7}, "notes_on_the_results": {"notes": ["Through its 4 O and 4 Se, Nd shares faces with 4 Nd, edges with 4 Tb and 4 Cu, and corners with 4 Nd and 8 Cu. Through its 4 O and 4 Se, Tb shares faces with 4 Tb, edges with 4 Nd and 4 Cu, and corners with 4 Tb and 8 Cu. Through its 4 Se, Cu shares edges with 2 Nd, 2 Tb and 4 Cu, and corners with 4 Nd, 4 Tb and 4 Cu (Cu–Se–Cu 103 to 104°).", "The formation energy is relative to double hcp Nd, hcp Tb (taken without spin, though weak 5d moments would lower that metal by about 20 meV per atom in r²SCAN with 4f frozen), fcc Cu, O₂ molecules and trigonal Se.", "Holding 4f in the core leaves false steps in formation energy from one lanthanide to the next. In our tests against measurement, and relative to La₂O₃, the sesquioxides in plain r²SCAN are bound too weakly by 0.4 eV for each Pr, 0.25 for Nd and 0.1 for Sm, and too strongly by up to 0.1 for Tb to Er and 0.2 for Tm. Gd's and Lu's, with 4f in the valence, are 0.15 and 0.2 too weak on that scale. The steps are smaller in alloys. The energy above the hull mostly cancels these steps. r²SCAN binds monovalent Cu in oxides too weakly against divalent Cu and the metal, by about 0.1 eV for each Cu atom in our test against measurement. So it makes Cu₂O unstable against CuO and Cu, though the real one is stable. A frozen 4f shell overstates the lanthanides' contraction. In our r²SCAN tests against measured cells, insulators' volumes were typically 2% too large with Pr or Nd and 1 to 2% too small with Dy to Tm, against 0.5% too large with Y, La or Lu. Tb's filled 4f level can really lie above the anions' bands, and narrow the gap greatly. Tb₂O₃'s measured optical gap is 3.8 eV (quoted by Gillen et al., arXiv:1208.0503), while in our test HSE06 gave 5.1 with Tb's 4f shell frozen.", "No moments survive from a start with parallel spins.", "The band gap is direct, at Γ."]}, "run_times": {"relaxation_and_ground_state": ["The learned potential PET-OMat, first guess at the structure, which DFT may not use (8 atoms): 11 s on 4 vCPUs (AMD EPYC).", "Our DFT code, r²SCAN single point, 2 runs (8 atoms): 15 s (64 k-points, spin-polarised) and 18 s (294 k-points) on 4 vCPUs (Intel Xeon).", "Our DFT code, r²SCAN relaxation (8 atoms, 64 k-points, 6 steps): 18 s on 4 vCPUs (Intel Xeon).", "Our DFT code, r²SCAN single point with band energies, 2 runs (8 atoms, 64 k-points): 9 s (bands at 3 k-points) and 18 s (bands at 63 k-points) on 4 vCPUs (Intel Xeon).", "Together these used 5.9 vCPU-minutes."]}}